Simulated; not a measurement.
{"formula": "BaFe2C2", "space_group": "I4/mmm", "property": "Bader charges", "method": {"name": "r²SCAN, with Bader's analysis of the density", "program": "our DFT code", "known_error": "In our tests on over 100 crystals, our DFT code's and VASP's mean charges of an element differed by 0.01 e in the median, and by about 0.3 e at most, in perchlorates, where our DFT code's match a calculation with all the electrons."}, "notes": ["A Bader charge is not an oxidation state: in a salt it's usually smaller, and in an alloy it also counts how the atoms share the space.", "Our own script averages the atoms' charges, and gives any maximum of the density on a bond between two like atoms of a non-metal or metalloid to those atoms.", "Electrons between the atoms, as in an electride, count as an atom's unless the density has a maximum there.", "The remaining notes are on the crystal's structure and ground state.", "r²SCAN puts the magnetic metals Cr, Fe and Co too low in energy beside many of their compounds, so one that has been made can seem unstable, most of all where that element is among its competing phases.", "r²SCAN can give a metal moments that are too large, or that the real one lacks, and can choose the wrong order."], "structure": {"cell": {"a": 3.548, "c": 11.241}, "sites": [["Ba", "2a", 0, 0, 0], ["Fe", "4d", 0, 0.5, 0.25], ["C", "4e", 0, 0, 0.3182]], "relaxed_in": "r²SCAN", "starting_structure": "a calculated one, made by putting other elements into a structure from the Materials Project or the Crystallography Open Database and relaxing it with the learned potential PET-OMat"}, "values": {"mean_charges_e": {"Ba": 1.22, "Fe": 0.71, "C": -1.32}, "mean_basin_volumes_Å3": {"Ba": 24.2, "Fe": 9.9, "C": 13.3}}, "ground_state": {"method": "r²SCAN", "program": "our DFT code", "energy_above_hull_meV_per_atom": 161, "magnetic_order": "antiferromagnetic"}, "run_times": {"this_property": ["Our DFT code, r²SCAN single point with Bader charges (10 atoms, 588 k-points, spin-polarised): 83 s on 4 vCPUs (AMD EPYC)."]}}